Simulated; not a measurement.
{"formula": "Bi2MnTiO6", "space_group": "R3", "property": "effective masses", "method": {"name": "r²SCAN+U without spin–orbit coupling or phonons, as the bare bands' conductivity masses, averaged over each edge's carriers at 300 K", "program": "The DFT code and BoltzTraP2 26.3.1"}, "notes": ["A carrier's mass is the harmonic mean over directions.", "The distance to the next band is the least at one k-point, among the states within 0.1 eV of the edge.", "The masses are averaged over magnetic domains.", "Spin–orbit coupling on its heavy atoms can change the masses markedly.", "The moments are held in their order, which a real crystal may have lost at 300 K. Another order, even of nearly the same energy, can halve or double a heavy mass.", "These masses can depend strongly on the U, and with the same U two codes differed by a quarter in one of our tests. Real carriers in such a crystal may hop as small polarons, which are left out.", "The remaining notes are on the crystal's structure and ground state.", "In our tests on oxides, the gap in r²SCAN with a U missed measured ones by 0.5 eV on average, and was about as often too wide as too narrow.", "With spin–orbit coupling a gap in r²SCAN+U is usually too narrow, so it needn't be nearer the real one than the gap without.", "r²SCAN+U can choose the wrong magnetic order, or give one to a crystal that really has none."], "caution": "Some of these results are doubtful; see the notes after them.", "structure": {"cell": {"a": 5.677, "c": 14.164}, "sites": [["Bi", "3a", 0, 0, 0], ["Bi", "3a", 0, 0, 0.496], ["Mn", "3a", 0, 0, 0.7207], ["Ti", "3a", 0, 0, 0.2161], ["O", "9b", -0.0018, 0.5672, 0.9429], ["O", "9b", 0.0985, 0.3733, 0.7811]], "relaxed_in": "r²SCAN+U (U = 1.7 eV on Mn and 1.4 eV on Ti)", "starting_structure": "a calculated one from the Alexandria database"}, "values": {"electron_mass_mₑ": 1.4, "electron_masses_by_direction_mₑ": {"in the ab plane": 1.6, "along c": 1.1}, "electron_density_of_states_mass_mₑ": 2.2, "effective_density_of_conduction_states_at_300_K_per_cm3": 8.3e+19, "distance_to_the_next_conduction_band_of_its_spin_eV": 0.03, "hole_mass_mₑ": 3.3, "hole_masses_by_direction_mₑ": {"in the ab plane": 2.9, "along c": 4.7}, "hole_density_of_states_mass_mₑ": 4.5, "effective_density_of_valence_states_at_300_K_per_cm3": 2.4e+20, "distance_to_the_next_valence_band_of_its_spin_eV": 0.05}, "ground_state": {"method": "r²SCAN+U", "program": "dft", "energy_above_hull_meV_per_atom": 22, "magnetic_order": "antiferromagnetic"}, "notes_on_the_results": {"notes": ["The magnetic cell is twice as large as the crystal's primitive cell. That folds the bands, so the next band can be the same one, brought from another wavevector."], "on_the_method": {"known_error": "We have no test on magnets or on bands as narrow as its holes', whose masses depend strongly on the functional and the U, and whose real carriers often hop as small polarons."}}, "run_times": {"this_property": ["r²SCAN+U single point with band energies, 6 runs (20 atoms, 200 k-points, spin-polarised): from 38 s (bands at 1 k-point) to 2.3 min (bands at 320 k-points) on 16 vCPUs, summing to 10 min.", "BoltzTraP2, band interpolation and Boltzmann transport (20 atoms, 16 bands, 623 irreducible k-points): 22 s on 4 vCPUs (AMD EPYC).", "Together these used 2.8 vCPU-hours."]}}